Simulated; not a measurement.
{"formula": "ScZr2Fe", "space_group": "Immm", "property": "relaxed structure and formation energy", "method": {"name": "r²SCAN", "program": "dft", "known_error": "On magnetic metals in our tests, it missed measured formation enthalpies by 0.08 eV per atom and volumes by 2% on average. Its competing phases and elements may have used any of our builds. Put on one zero, their energies agreed within 0.13 meV per atom in nine of ten, but about one magnetic run in fifty ended in another state."}, "notes": ["A learned potential took the relaxation's first steps, and DFT finished it. No distortion of lower symmetry was looked for, except any that an order of spins or orbitals brings, so the crystal may be unstable against one.", "The hull is built from a list of measured and predicted phases of these elements, in the same method. Most of those were relaxed by a learned potential and then loosely by DFT, which in a few left the potential's cell as it was.", "In our tests the cohesive energies of 22 transition metals missed by 0.4 eV per atom on average, and a compound carries its elements' errors in proportion.", "The states at the Fermi level are averaged over about 0.1 eV.", "The formation energy is relative to hcp Sc (ferromagnetic in r²SCAN, unlike the real metal; the moments lower that metal by about 40 meV per Sc atom), ω-Zr (lower in r²SCAN than its usual form) and ferromagnetic bcc Fe.", "Our list of phases has no other structure of this formula, so none was compared.", "r²SCAN puts the magnetic metals Cr, Fe and Co too low in energy beside many of their compounds, so one that has been made can seem unstable, most of all where that element is among its competing phases. In our tests, the formation energies of CoSb, Co₂P, Zr₂Co, HfCo₂, FeGe, FeSi and Cr₃Si lay about 0.1 to 0.2 eV per atom above measured ones, but those of Pt's alloys with Cr or Fe (CrPt₃, FePt, FePt₃ and Fe₃Pt) lay about as far below.", "r²SCAN can give a metal moments that are too large, or that the real one lacks, and can choose the wrong order."], "values": {"formation_energy_eV_per_atom": 0.018, "energy_above_hull_meV_per_atom": 107, "cohesive_energy_eV_per_atom": 5.0, "band_gap_eV": 0.0, "states_at_fermi_level_per_eV_per_atom": 0.65, "unenhanced_sommerfeld_coefficient_mJ_per_K2_per_mol_of_atoms": 1.53, "density_g_per_cm3": 5.91, "volume_Å3_per_atom": 19.89, "magnetic_order": "antiferromagnetic", "kind_of_order_is_decided_in_this_method": true, "net_moment_μB_per_formula_unit": 0.0, "dimensions_of_bonding": 3, "is_polar": false, "nearest_neighbours_Å": {"Zr–Fe": 2.6, "Sc–Fe": 2.96}, "neighbours": {"Sc": "4 Fe at 2.96 Å, 8 Zr (4 at 3.16 and 4 at 3.32 Å) and 2 Sc at 3.33 Å", "Zr": "2 Fe at 2.60 Å (80° apart), 6 Zr (4 at 3.09 and 2 at 3.33 Å) and 4 Sc (2 at 3.16 and 2 at 3.32 Å)", "Fe": "4 Zr at 2.60 Å and 4 Sc at 2.96 Å"}, "shortest_distances_of_other_pairs_Å": {"Fe–Fe": 3.33}, "lowest_mixture_of_other_formulas": [{"formula": "ScZr8", "space_group": "P6/mmm", "share_of_atoms": 0.492, "formation_energy_eV_per_atom": -0.02, "structure_is_by_analogy": true}, {"formula": "ScZrFe4", "space_group": "F-43m", "share_of_atoms": 0.375, "formation_energy_eV_per_atom": -0.211, "structure_is_from": "the Materials Project"}, {"formula": "Sc", "share_of_atoms": 0.133}], "energy_above_that_mixture_meV_per_atom": 107}, "structure": {"cell": {"a": 3.329, "b": 4.903, "c": 9.752}, "sites": [["Sc", "2a", 0, 0, 0], ["Zr", "4j", 0.5, 0, 0.2948], ["Fe", "2c", 0.5, 0.5, 0]], "relaxed_in": "r²SCAN", "before_relaxation": {"source": "a calculated one from the Alexandria database", "space_group": "Immm", "cell": {"a": 3.298, "b": 4.928, "c": 9.723}, "sites": [["Sc", "2a", 0, 0, 0], ["Zr", "4j", 0.5, 0, 0.2956], ["Fe", "2c", 0.5, 0.5, 0]]}}, "run_times": {"relaxation_and_ground_state": ["The learned potential PET-OMat, first guess at the structure, which DFT may not use (4 atoms): 9 s on 4 vCPUs (Intel Xeon).", "r²SCAN single point, 10 runs: from 12 s (4 atoms, 120 k-points, spin-polarised) to 24 s (4 atoms, 512 k-points, spin-polarised, light settings) on 4 vCPUs (Intel Xeon), summing to 2.9 min.", "r²SCAN single point, 10 runs (spin-polarised): from 11 s (8 atoms, 240 k-points, light settings) to 55 s (16 atoms, 140 k-points, light settings) on 16 vCPUs (Intel Xeon), summing to 4.0 min.", "r²SCAN relaxation, 7 runs (spin-polarised): from 14 s (4 atoms, 480 k-points, 5 steps) to 54 s (4 atoms, 2,880 k-points, 5 steps) on 16 vCPUs (Intel Xeon), summing to 3.5 min.", "r²SCAN single point with band energies (8 atoms, 576 k-points, bands at 255 k-points, spin-polarised): 37 s on 16 vCPUs (Intel Xeon).", "Together these used 2.4 vCPU-hours."]}}